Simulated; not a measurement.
{"fragment": "cyclo[C(CH2CH3)CH2CH2CHCH]", "formula": "C7H11", "face": "Ir(100)", "about": "Part of a network of reactions for the thermal atomic layer deposition of Ir on itself. The slab was cut from the crystal at rev-vdW-DF2's lattice (a = 3.859 Å), and is 7.7 Å thick, with its lowest 60% of atoms held. In rev-vdW-DF2 its surface energy is 22% above that of the lowest face that was tried, (111). In rev-vdW-DF2's tests of this slab with Cl, CO and an adatom, a finer k-mesh than the energies' moved an energy of adsorption by up to 0.009 eV (0.5%), a wider cell (where the site was the same) by 0.02 eV (0.9%), and more held layers by 0.06 eV (3.3%), where the percentages are of those energies' mean size. This face is as it was cut. A real clean Ir(100) takes on a denser, nearly hexagonal top layer, which many adsorbates undo, and which wasn't calculated.", "method": "Plane-wave PAW DFT. rev-vdW-DF2 made the structures and vibrations, from starts that learned potentials proposed, and r²SCAN+rVV10, optB88-vdW and RPBE are single points on those structures. optB88-vdW is close kin to rev-vdW-DF2, so their agreement shows little, and RPBE has no dispersion, so it binds large fragments too weakly. A star marks what is adsorbed. Each fragment is alone in its cell on a clean face, where a film that grows is crowded and rough. Energies are electronic, with no zero-point energy unless they say so. The slab is Ir80, with its lowest 48 atoms held, in a cell of 1.19 nm² by 25 Å, with a dipole correction. Its k-mesh is 2×2 shifted for structures and 3×3 shifted for energies, which are extrapolated from a Gaussian smearing of 0.2 eV. Each energy had a search for lower electronic states. rev-vdW-DF2's also tested for a magnet, and the other methods have spin only where it found one. Free molecules and solids were relaxed in rev-vdW-DF2 too, in cells and meshes of their own, and each method has one cutoff for them and the slab. Atoms count as bonded within 1.22 times the sum of their covalent radii plus 0.1 Å, and hollows of different stacking aren't told apart. Wavenumbers are with the slab held still, so by the reduced mass the stretch of a bond to one of its atoms is too low, by up to about half where that atom is much the lighter.", "search": "The learned potential PET-MAD relaxed 112 starts, which were made by docking it at random sites. It then tried 96 changes to the lowest. Another learned potential relaxed 144 more starts. DFT relaxed 5 of the proposed structures.", "known_errors": ["Against 9 binding energies of H, O and small molecules on Ru, Rh and Ir, derived from measurements, the mean absolute error was 0.33 eV (29% of the mean size) in rev-vdW-DF2, 0.49 (43%) in r²SCAN+rVV10, 0.33 (29%) in optB88-vdW and 0.29 (25%) in RPBE. In rev-vdW-DF2, all of them were too strong. RPBE's error is mostly that of NH₃ and two alkanes, which it binds too weakly or not at all. In rev-vdW-DF2, 7 differences between them of over 0.2 eV (0.61 on average) were 25% off, and 100% had the right sign. So rev-vdW-DF2 missed our pass mark (0.2 eV and 25%, with differences under 50% off and 85% right in sign). Trends between faces are barely tested. No measured case had a halogen, a precursor or a large ligand, or was on Mo or a compound.", "A random 75 early fragments were searched again, about three times as hard and from another seed. In rev-vdW-DF2 that found a state over 0.1 eV lower (3% of a mean formation energy) in 6 of them, by at most 0.8 eV. The larger ones among them had had about 50 to 65 starts on PET-MAD, where later ones have 112."], "first_starts_that_became_something_else_on_PET-MAD": {"cyclo[C(CH2CH3)CCHCH2CH2]* + H*": 11, "cyclo[C(CH2CH3)CCCH2CH2]* + 2 H*": 8, "cyclo[C(CH2CH3)CH2CH2CCH]* + H*": 1, "cyclo[C(CHCH3)CH2CH2CHCH]* + H*": 1}, "formation_energy_eV": {"reaction": "7 CH4(g) → cyclo[C(CH2CH3)CH2CH2CHCH]* + 8.5 H2(g)", "rev-vdW-DF2": 4.19, "r²SCAN+rVV10": 4.64, "optB88-vdW": 4.26, "RPBE": 6.88, "range": "2.69 eV, 54% of their mean size (0.45 eV without RPBE)", "signs": "agree"}, "in_rev-vdW-DF2": {"bonded": "C to 1 Ir (×3); H to 1 Ir", "bonds_to_the_slab_Å": {"C8–Ir(s)": [2.19], "C9–Ir(s)": [2.12], "C11–Ir(s)": [2.17], "H17–Ir(s)": [1.88]}, "own_bonds_Å": {"C1–C5": 1.53, "C5–C8": 1.53, "C8–C9": 1.52, "C9–C11": 1.5, "C11–C13": 1.53, "C8–C16": 1.54, "C13–C16": 1.53, "C16–H17": 1.17}, "bader_charge_e": -0.11, "bader_charges_e": {"C1": 0.02, "C5": 0.05, "C8": -0.09, "C9": -0.11, "C11": -0.1, "C13": 0.04, "C16": -0.01}, "work_function_eV": {"clean": 5.81, "with_it": 4.83}, "d_band_centre_of_the_bonded_atoms_when_clean_eV": -2.02, "largest_move_of_a_slab_atom_Å": 0.09, "wavenumbers_cm-1": "65 98 109 122 160 221 239 262 270 373 425 480 575 636 673 748 763 785 877 890 913 926 939 958 1004 1021 1036 1054 1068 1120 1150 1175 1195 1247 1254 1273 1303 1355 1403 1417 1428 1436 1445 2171 2856 2880 2895 2916 2942 2961 2975 2991 2994 3006", "poses_and_their_eV_above_it_on_the_structures_mesh": [["C to 1 Ir (×3); H to 1 Ir", 0.0], ["C to 1 Ir (×3)", 0.05]], "structure_Å": "C1 0.00 0.00 3.35; H2 0.54 -0.24 2.42; H3 0.19 -0.81 4.06; H4 0.44 0.92 3.76; C5 -1.50 0.14 3.09; H6 -1.91 -0.82 2.72; H7 -2.01 0.33 4.06; C8 -1.94 1.25 2.13; C9 -3.46 1.33 1.99; H10 -4.02 0.60 2.60; C11 -3.88 2.77 2.11; H12 -4.90 2.90 2.49; C13 -2.79 3.43 2.96; H14 -3.03 3.23 4.02; H15 -2.70 4.52 2.84; C16 -1.52 2.66 2.59; H17 -0.89 3.30 1.84; H18 -0.76 2.63 3.39; Ir(s) -1.31 0.82 0.08; Ir(s) -4.00 0.80 0.01; Ir(s) -4.02 3.50 0.07; Ir(s) -1.26 3.55 0.01"}, "run_times": ["a search for a fragment's poses with the learned potential PET-MAD (98 atoms): 1,140 s on 16 vCPUs (Intel Xeon).", "relaxations with a learned potential, and not DFT (98 atoms): 23 s on one shared H100.", "rev-vdW-DF2 relaxation of a slab, 6 runs (80 to 98 atoms): 58 to 293 s each on 16 vCPUs (AMD EPYC, Intel Xeon).", "rev-vdW-DF2 single point on a slab, with a search for lower electronic states, 3 runs (80 to 98 atoms): 29 to 641 s each on 16 vCPUs (AMD EPYC, Intel Xeon).", "r²SCAN+rVV10 single point on a slab, with a search for lower electronic states, 2 runs (80 to 98 atoms): 193 to 276 s each on 16 vCPUs (AMD EPYC).", "optB88-vdW single point on a slab, with a search for lower electronic states, 2 runs (80 to 98 atoms): 49 to 135 s each on 16 vCPUs (AMD EPYC, Intel Xeon).", "RPBE single point on a slab, with a search for lower electronic states, 2 runs (80 to 98 atoms): 56 to 66 s each on 16 vCPUs (AMD EPYC).", "rev-vdW-DF2 force constants of an adsorbate by finite differences in the DFT code, 3 runs (98 atoms): 675 to 1,578 s each on 16 vCPUs (AMD EPYC, Intel Xeon)."]}